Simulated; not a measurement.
{"formula": "Er2Si2O7", "space_group": "C2/m", "property": "infrared spectrum", "method": {"name": "r²SCAN, from the harmonic vibrations at Γ and the Born charges", "program": "our DFT code", "known_error": "In our tests of r²SCAN on 200 measured infrared and Raman lines of 41 crystals, half of the frequencies were within 1.6% and nine in ten within 7%, soft ones worst, but no intensity was compared with a measurement; none of those tests used our PAW files with 4f in the core."}, "notes": ["By symmetry, the optical modes are 8Ag + 7Bg, seen in Raman spectra alone; and 6Au + 9Bu, seen in infrared spectra alone.", "Only a few kinds of bond are examined in naming a mode's motion, so it may also stretch others.", "The lines are at their harmonic, transverse frequencies. Stability away from Γ wasn't calculated. Intensities are areas, averaged over directions and for a mole of the formula as it's written. A relative one has the largest as 100, and is null where symmetry forbids the line. Brackets give the direction of the field that is absorbed. Only the main shares of the kinetic energy are given.", "The remaining notes are on the crystal's structure and ground state.", "Er is calculated as trivalent, with its 4f electrons held in the core, so their moment and levels are left out. Its PAW file is pslibrary's, regenerated with an added f projector that was set by agreement with VASP.", "The gap in r²SCAN is usually too narrow, but the 4f levels that are left out, above all Pr's and Tb's, can really lie inside a wide gap, and make the real one narrower still."], "caution": "Some of these results are doubtful; see the notes after them.", "structure": {"cell": {"a": 6.809, "b": 8.89, "c": 4.724, "beta": 101.92}, "sites": [["Er", "4g", 0, 0.3069, 0], ["Si", "4i", 0.2195, 0, 0.4122], ["O", "2c", 0, 0, 0.5], ["O", "4i", 0.3826, 0, 0.7155], ["O", "8j", 0.2366, 0.1505, 0.2209]], "relaxed_in": "r²SCAN", "starting_structure": "a calculated one from the Materials Project"}, "values": {"infrared_active_lines": 15, "strongest_line_cm-1": 911, "its_intensity_km_per_mol": 2071, "total_intensity_km_per_mol": 8981, "highest_polar_longitudinal_frequency_cm-1": 1159, "lines": [{"frequency_cm-1": 89, "symmetry": "Bg", "relative_intensity": null, "raman_active": true, "kinetic_energy": "Er 95%"}, {"frequency_cm-1": 138, "symmetry": "Au (∥ b)", "relative_intensity": 3, "raman_active": false, "kinetic_energy": "O 82%", "motion": "bends Si₂O₇ groups"}, {"frequency_cm-1": 148, "symmetry": "Ag", "relative_intensity": null, "raman_active": true, "kinetic_energy": "Er 86%"}, {"frequency_cm-1": 162, "symmetry": "Bg", "relative_intensity": null, "raman_active": true, "kinetic_energy": "Er 90%"}, {"frequency_cm-1": 163, "symmetry": "Bu (⊥ b)", "relative_intensity": 3, "raman_active": false, "kinetic_energy": "O 90%", "motion": "bends Si₂O₇ groups"}, {"frequency_cm-1": 199, "symmetry": "Bg", "relative_intensity": null, "raman_active": true, "kinetic_energy": "O 86%", "motion": "turns Si₂O₇ groups"}, {"frequency_cm-1": 208, "symmetry": "Bu (⊥ b)", "relative_intensity": 19, "raman_active": false, "kinetic_energy": "O 44%, Er 33%, Si 23%", "motion": "shifts Si₂O₇ groups"}, {"frequency_cm-1": 222, "symmetry": "Au (∥ b)", "relative_intensity": 4, "raman_active": false, "kinetic_energy": "O 95%", "motion": "bends Si₂O₇ groups"}, {"frequency_cm-1": 250, "symmetry": "Bu (⊥ b)", "relative_intensity": 22, "raman_active": false, "kinetic_energy": "O 61%, Er 24%, Si 15%"}, {"frequency_cm-1": 275, "symmetry": "Ag", "relative_intensity": null, "raman_active": true, "kinetic_energy": "O 78%", "motion": "turns Si₂O₇ groups"}, {"frequency_cm-1": 307, "symmetry": "Au (∥ b)", "relative_intensity": 24, "raman_active": false, "kinetic_energy": "O 71%, Er 17%", "motion": "stretches Er–O"}, {"frequency_cm-1": 356, "symmetry": "Bg", "relative_intensity": null, "raman_active": true, "kinetic_energy": "O 76%, Si 17%", "motion": "turns Si₂O₇ groups"}, {"frequency_cm-1": 370, "symmetry": "Ag", "relative_intensity": null, "raman_active": true, "kinetic_energy": "O 91%", "motion": "bends Si₂O₇ groups"}, {"frequency_cm-1": 381, "symmetry": "Bu (⊥ b)", "relative_intensity": 8, "raman_active": false, "kinetic_energy": "O 89%", "motion": "bends Si₂O₇ groups"}, {"frequency_cm-1": 411, "symmetry": "Bg", "relative_intensity": null, "raman_active": true, "kinetic_energy": "O 98%", "motion": "bends Si₂O₇ groups"}, {"frequency_cm-1": 430, "symmetry": "Ag", "relative_intensity": null, "raman_active": true, "kinetic_energy": "O 84%, Si 15%", "motion": "bends Si₂O₇ groups"}, {"frequency_cm-1": 468, "symmetry": "Bu (⊥ b)", "relative_intensity": 19, "raman_active": false, "kinetic_energy": "O 62%, Si 35%", "motion": "bends Si₂O₇ groups"}, {"frequency_cm-1": 481, "symmetry": "Ag", "relative_intensity": null, "raman_active": true, "kinetic_energy": "O 57%, Si 42%", "motion": "bends Si₂O₇ groups"}, {"frequency_cm-1": 493, "symmetry": "Bu (⊥ b)", "relative_intensity": 51, "raman_active": false, "kinetic_energy": "O 76%, Si 24%", "motion": "bends Si₂O₇ groups"}, {"frequency_cm-1": 494, "symmetry": "Au (∥ b)", "relative_intensity": 12, "raman_active": false, "kinetic_energy": "O 78%, Si 21%", "motion": "bends Si₂O₇ groups"}, {"frequency_cm-1": 519, "symmetry": "Bg", "relative_intensity": null, "raman_active": true, "kinetic_energy": "O 73%, Si 25%", "motion": "bends Si₂O₇ groups"}, {"frequency_cm-1": 566, "symmetry": "Au (∥ b)", "relative_intensity": 7, "raman_active": false, "kinetic_energy": "O 92%", "motion": "bends Si₂O₇ groups"}, {"frequency_cm-1": 665, "symmetry": "Ag", "relative_intensity": null, "raman_active": true, "kinetic_energy": "Si 60%, O 40%", "motion": "stretches Si–O symmetrically"}, {"frequency_cm-1": 847, "symmetry": "Bu (⊥ b)", "relative_intensity": 29, "raman_active": false, "kinetic_energy": "O 88%", "motion": "stretches Si–O"}, {"frequency_cm-1": 888, "symmetry": "Au (∥ b)", "relative_intensity": 88, "raman_active": false, "kinetic_energy": "O 59%, Si 41%", "motion": "stretches Si–O antisymmetrically"}, {"frequency_cm-1": 911, "symmetry": "Bu (⊥ b)", "relative_intensity": 100, "raman_active": false, "kinetic_energy": "O 59%, Si 41%", "motion": "stretches Si–O antisymmetrically"}, {"frequency_cm-1": 921, "symmetry": "Ag", "relative_intensity": null, "raman_active": true, "kinetic_energy": "O 72%, Si 28%", "motion": "stretches Si–O"}, {"frequency_cm-1": 922, "symmetry": "Bg", "relative_intensity": null, "raman_active": true, "kinetic_energy": "O 59%, Si 41%", "motion": "stretches Si–O antisymmetrically"}, {"frequency_cm-1": 950, "symmetry": "Ag", "relative_intensity": null, "raman_active": true, "kinetic_energy": "O 69%, Si 31%", "motion": "stretches Si–O"}, {"frequency_cm-1": 1093, "symmetry": "Bu (⊥ b)", "relative_intensity": 45, "raman_active": false, "kinetic_energy": "O 87%", "motion": "stretches Si–O antisymmetrically"}]}, "ground_state": {"method": "r²SCAN", "program": "our DFT code", "energy_above_hull_meV_per_atom": 0, "magnetic_order_without_4f_moments": "none"}, "notes_on_the_results": {"notes": ["The second strongest line, at 888 cm⁻¹, is 88% as strong as the strongest, so a small error could make them change places.", "The Born charges, as means over directions and each element's atoms, are 3.70 for Er, 3.47 for Si and −2.05 for O. A line's dipole needn't follow from the mean Born charges, since their principal values run from −3.41 to −1.23 for O."]}, "run_times": {"this_property": ["Our DFT code, r²SCAN DFPT Γ-point phonons, permittivity and Born charges with their ground state (11 atoms, 75 k-points): 2.2 min on 16 vCPUs (AMD EPYC)."]}}